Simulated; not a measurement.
{"formula": "BiMnO3", "space_group": "Pnma", "property": "surface energy and work function", "of": {"face": "(0 1 0)", "terminations": ["BiO, with O at 1.62 Å beneath it as cut", "O, with Mn at 0.33 Å beneath it as cut"]}, "method": {"name": "r²SCAN on a slab", "program": "dft", "known_error": "In our r²SCAN tests on four faces of Fe and Ni, work functions were 0.25 to 1.0 eV too low, and Fe's mean surface energy matched measurement; other magnets' are untested."}, "notes": ["The slab was started in the crystal's magnetic order, and no other was tried at the face.", "The surface stress is rough: in our test on one face of a metal, it went from 0.8 to 1.9 N/m with the mesh and the thickness.", "The moments are sizes, for each element's outermost atoms, however deep those lie. Each is within a sphere whose radius is about 0.4 of its atom's shortest bond, so a change in that bond at the face changes the value by that alone.", "The cut breaks 19.7 Bi–O (2.39 to 2.68 Å) and 6.6 Mn–O (2.01 Å) bonds per nm², for the two new faces together.", "The slab's two sides differ, so its energy and stress are their means, and any pair of numbers is in the order of the terminations.", "The slab's atoms weren't shaken in DFT, so any distortion that orders the orbitals at the face may have been missed. In our tests with a U on six faces whose ions have a choice of orbitals, shaking lowered two surface energies, by 12 and 23%.", "The slab is bare and stoichiometric. A learned potential (PET-OMat) chose its cut and starting positions, from which r²SCAN relaxed it, with its middle held. A reconstruction may have been missed, and no other thickness was tried.", "The values leave out spin–orbit coupling.", "The remaining notes are on the crystal's structure and ground state.", "Without a U, r²SCAN can turn an insulating oxide or halide with moments into a metal.", "r²SCAN can give a metal moments that are too large, or that the real one lacks, and can choose the wrong order."], "caution": "Some of these results are doubtful; see the notes after them.", "values": {"mean_surface_energy_J_per_m2": 0.67, "work_function_eV": [2.87, 4.42], "mean_tensile_surface_stress_averaged_over_directions_N_per_m": 1.4, "outer_atoms_move_out_from_slab_middle_A": [{"Bi": -0.12, "O": 0.0}, {"O": -0.33}], "moment_within_spheres_of_topmost_atoms_μB": [{"Mn": 3.45}, {"Mn": 3.4}], "their_moment_within_spheres_in_the_crystal_μB": [{"Mn": 3.43}, {"Mn": 3.43}]}, "structure": {"cell": {"a": 5.623, "b": 7.782, "c": 5.425}, "sites": [["Bi", "4c", 0.0504, 0.25, 0.4924], ["Mn", "4a", 0, 0, 0], ["O", "4c", 0.4755, 0.25, 0.5883], ["O", "8d", 0.2017, 0.5424, 0.7006]], "relaxed_in": "r²SCAN", "starting_structure": "a calculated one from the Materials Project", "slab": {"atoms": 40, "thickness_A": 15.6, "surface_cell": {"a": 5.42, "b": 5.62, "gamma": 90.0}}}, "ground_state": {"method": "r²SCAN", "program": "dft", "energy_above_hull_meV_per_atom": 46, "magnetic_order": "ferromagnetic", "kind_of_order_is_decided_in_this_method": false}, "notes_on_the_results": {"notes": ["In r²SCAN+U (U = 1.7 eV on Mn) the crystal has a gap of 0.42 eV. Here it's relaxed and cut without the U, which our slabs keep only for closed shells, or for magnets with a clear gap. The slab's d or f electrons may still have settled in other orbitals than the crystal's, which isn't checked directly.", "The remaining notes are on the crystal's structure and ground state.", "Another structure of this formula, one from the Materials Project in space group C2/c, lies 11 meV per atom below the crystal.", "A state with opposed spins, which keeps the starting structure's unequal bonds, lies a little higher, and the real crystal may be in it."]}, "run_times": {"this_property": ["The learned potential PET-OMat, first guess at the structure, which DFT may not use (20 atoms): 9 s on 4 vCPUs (Intel Xeon).", "The learned potential PET-OMat, screening and relaxations of candidate slabs, 4 runs: from 55 s (at most 96 atoms, 1 face) to 4.4 min (at most 96 atoms, 11 faces) on 16 vCPUs, summing to 8.9 min.", "r²SCAN relaxation in a fixed cell (40 atoms, 35 k-points, spin-polarised, cell with vacuum, 8 steps): 1.9 min on 16 vCPUs (AMD EPYC).", "r²SCAN single point, 3 runs (spin-polarised): from 1.8 min (20 atoms, 840 k-points) to 4.0 min (40 atoms, 70 k-points, cell with vacuum) on 4 vCPUs (AMD EPYC), summing to 7.8 min.", "r²SCAN single point, 3 runs (spin-polarised): from 50 s (20 atoms, 900 k-points) to 4.3 min (60 atoms, 70 k-points, cell with vacuum) on 16 vCPUs, summing to 7.6 min.", "r²SCAN single point with band energies (40 atoms, 70 k-points, bands at 22 k-points, spin-polarised, cell with vacuum): 2.3 min on 16 vCPUs (AMD EPYC).", "r²SCAN relaxation in a fixed cell, 2 runs (spin-polarised, cell with vacuum): 2.9 min (60 atoms, 35 k-points, 8 steps) and 3.0 min (40 atoms, 49 k-points, 11 steps) on 16 vCPUs (AMD EPYC).", "Together these used 7.6 vCPU-hours.", "These runs were for 3 cuts of its faces together."]}}